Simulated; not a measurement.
{"formula": "In3AlP4", "space_group": "P-43m", "property": "dielectric response", "method": {"name": "r²SCAN perturbation theory, at 0 K", "program": "dft", "known_error": "In our tests against measurements, in r²SCAN, electronic permittivities of main-group and closed-shell compounds were typically 4% too high (65 crystals), and static ones under 20 were 4% off (85, mostly measured at room temperature)."}, "notes": ["The indices and the reflectance, at normal incidence, hold well below the gap and above the vibrations, and the polarisability is by Clausius and Mossotti's relation.", "Tensors have x along a and y in the plane of a and b, and a Born tensor is that of the atom at its site's listed position, with a row for each direction of the field.", "The listed frequencies are harmonic, at Γ and transverse, with each degenerate set given once. Stability away from Γ wasn't calculated.", "The static permittivity is for a cell that keeps its shape, so it leaves out any part from a piezoelectric strain.", "The remaining notes are on the crystal's structure and ground state.", "The gap in r²SCAN is typically 20 to 30% too narrow, by our tests."], "caution": "Some of these results are doubtful; see the notes after them.", "values": {"static_permittivity": 11.7, "electronic_permittivity": 8.91, "ionic_permittivity": 2.78, "refractive_index": 2.99, "principal_refractive_indices": [2.986, 2.986, 2.986], "birefringence": 0.0, "reflectance_below_the_gap": 0.248, "electronic_polarisability_Å3_per_formula_unit": 33.7, "static_permittivity_tensor": [[11.7, 0, 0], [0, 11.7, 0], [0, 0, 11.7]], "electronic_permittivity_tensor": [[8.91, 0, 0], [0, 8.91, 0], [0, 0, 8.91]], "born_charges_e": [{"site": "In", "mean": 2.55, "tensor": [[2.39, 0, 0], [0, 2.62, 0], [0, 0, 2.62]]}, {"site": "Al", "mean": 2.26}, {"site": "P", "mean": -2.47, "tensor": [[-2.47, -0.07, -0.07], [-0.07, -2.47, -0.07], [-0.07, -0.07, -2.47]]}], "infrared_active_frequencies_cm-1": [97, 231, 308, 394], "permittivity_that_each_adds": [0.09, 0.46, 1.32, 0.9], "other_optical_frequencies_cm-1": [70, 322, 331, 337], "highest_polar_longitudinal_frequency_cm-1": 418}, "structure": {"cell": {"a": 5.793}, "sites": [["In", "3c", 0, 0.5, 0.5], ["Al", "1a", 0, 0, 0], ["P", "4e", 0.2386, 0.2386, 0.2386]], "relaxed_in": "r²SCAN", "starting_structure": "a calculated one from the Alexandria database"}, "ground_state": {"method": "r²SCAN", "program": "dft", "energy_above_hull_meV_per_atom": 9, "magnetic_order": "none"}, "notes_on_the_results": {"notes": ["The k-mesh may be coarse for the vibrations. It wasn't refined further, since a small error in their forces would change the static permittivity by under 4%.", "Of the 2.78 that the ions add to the mean permittivity, 1.32 comes from the vibration at 308 cm⁻¹ (kinetic energy 84% P and 15% In), 0.90 from that at 394 cm⁻¹ (56% Al and 44% P) and 0.46 from that at 231 cm⁻¹ (49% In, 28% P and 23% Al). The polar vibrations' mean frequency, weighted by what each adds and taken over inverse squares, is 307 cm⁻¹. That leaves out those under 231 cm⁻¹, which together add only 0.09.", "The lowest optical vibration's kinetic energy is 86% In and 14% P, and the highest one's 56% Al and 44% P."]}, "run_times": {"this_property": ["r²SCAN DFPT Γ-point phonons, permittivity and Born charges with their ground state (8 atoms, 5×5×5 k-mesh, 5×5×5 k-mesh for the density and further k-points of its own for the field's response): 20 s on 16 vCPUs (AMD EPYC)."]}}